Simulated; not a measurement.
{"formula": "Y2NiCu3Ge4", "space_group": "P-4m2", "property": "relaxed structure and formation energy", "method": {"name": "r²SCAN", "program": "dft", "known_error": "On alloys and other crystals with few anions or none in our tests, it missed measured formation enthalpies by 0.05 eV per atom and volumes by 1.5% on average. Its competing phases and elements may have used any of our builds. Put on one zero, their energies agreed within 0.13 meV per atom in nine of ten, but about one magnetic run in fifty ended in another state."}, "notes": ["A learned potential took the relaxation's first steps, and DFT finished it. No distortion of lower symmetry was looked for, except any that an order of spins or orbitals brings, so the crystal may be unstable against one.", "The hull is built from a list of measured and predicted phases of these elements, in the same method. Most of those were relaxed by a learned potential and then loosely by DFT, which in a few left the potential's cell as it was.", "In our tests the cohesive energies of 22 transition metals missed by 0.4 eV per atom on average, and a compound carries its elements' errors in proportion.", "The states at the Fermi level are averaged over about 0.1 eV.", "A label such as Cu1 counts that element's sites, in the structure's order.", "The formation energy is relative to hcp Y (ferromagnetic in r²SCAN, unlike the real metal; the moments lower that metal by about 40 meV per Y atom), ferromagnetic fcc Ni, fcc Cu and diamond Ge.", "Our list of phases has no other structure of this formula, so none was compared."], "structure": {"cell": {"a": 4.085, "c": 9.916}, "sites": [["Y", "2g", 0, 0.5, 0.2423], ["Ni", "1a", 0, 0, 0], ["Cu", "1b", 0.5, 0.5, 0], ["Cu", "2g", 0, 0.5, 0.6356], ["Ge", "1c", 0.5, 0.5, 0.5], ["Ge", "1d", 0, 0, 0.5], ["Ge", "2g", 0, 0.5, 0.8736]], "relaxed_in": "r²SCAN", "before_relaxation": {"source": "a calculated one from the Alexandria database", "space_group": "P-4m2", "cell": {"a": 4.094, "c": 10.128}, "sites": [["Y", "2g", 0, 0.5, 0.2412], ["Ni", "1a", 0, 0, 0], ["Cu", "1b", 0.5, 0.5, 0], ["Cu", "2g", 0, 0.5, 0.6378], ["Ge", "1c", 0.5, 0.5, 0.5], ["Ge", "1d", 0, 0, 0.5], ["Ge", "2g", 0, 0.5, 0.8726]]}}, "values": {"formation_energy_eV_per_atom": -0.537, "energy_above_hull_meV_per_atom": 56, "cohesive_energy_eV_per_atom": 4.55, "band_gap_eV": 0.0, "states_at_fermi_level_per_eV_per_atom": 0.38, "unenhanced_sommerfeld_coefficient_mJ_per_K2_per_mol_of_atoms": 0.89, "density_g_per_cm3": 7.2, "volume_Å3_per_atom": 16.55, "magnetic_order": "none", "dimensions_of_bonding": 3, "is_polar": false, "nearest_neighbours_Å": {"Cu–Ge": 2.36, "Ni–Ge": 2.4, "Y–Ge": 3.11}, "neighbours": {"Y": "8 Ge (4 at 3.11 and 4 at 3.27 Å), 6 Cu (4 at 3.13 and 2 at 3.15 Å) and 2 Ni at 3.15 Å [1 more Ge at 3.66 Å]", "Ni": "4 Ge at 2.40 Å, 4 Cu at 2.89 Å and 4 Y at 3.15 Å", "Cu1": "4 Ge at 2.40 Å, 4 Ni at 2.89 Å and 4 Y at 3.15 Å", "Cu2": "5 Ge (1 at 2.36 and 4 at 2.45 Å) and 4 Y at 3.13 Å", "Ge1 and Ge2": "4 Cu at 2.45 Å, 4 Ge at 2.89 Å and 4 Y at 3.27 Å [distorted cuboctahedron]", "Ge3": "3 Cu (1 at 2.36 and 2 at 2.40 Å), 2 Ni at 2.40 Å and 4 Y at 3.11 Å [1 more Y at 3.66 Å]"}, "shortest_distances_of_other_pairs_Å": {"Cu–Cu": 3.95}, "lowest_mixture_of_other_formulas": [{"formula": "YCu2Ge2", "space_group": "I4/mmm", "share_of_atoms": 0.75, "formation_energy_eV_per_atom": -0.552, "structure_is_from": "the Materials Project"}, {"formula": "YNi2Ge2", "space_group": "I4/mmm", "share_of_atoms": 0.25, "formation_energy_eV_per_atom": -0.717, "structure_is_from": "the Materials Project"}], "energy_above_that_mixture_meV_per_atom": 56}, "notes_on_the_results": {"notes": ["No lower state came from starting with parallel or opposed spins."]}, "run_times": {"relaxation_and_ground_state": ["The learned potential PET-OMat, first guess at the structure, which DFT may not use (10 atoms): 9 s on 4 vCPUs (AMD EPYC).", "r²SCAN single point, 10 runs: from 10 s (10 atoms, 200 k-points, light settings) to 51 s (20 atoms, 98 k-points, spin-polarised, light settings) on 4 vCPUs, summing to 3.9 min.", "r²SCAN single point (20 atoms, 128 k-points, spin-polarised, light settings): 29 s on 16 vCPUs (AMD EPYC).", "r²SCAN relaxation, 2 runs (10 atoms, 5 steps): 13 s (256 k-points) and 16 s (576 k-points) on 16 vCPUs (AMD EPYC).", "r²SCAN single point with band energies (10 atoms, 256 k-points, bands at 148 k-points): 14 s on 16 vCPUs (AMD EPYC).", "Together these used 36 vCPU-minutes."]}}